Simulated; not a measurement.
{"formula": "Hf5ZrRu6", "space_group": "Cmmm", "property": "Mössbauer parameters", "of": {"nucleus": "99Ru"}, "method": {"name": "r²SCAN", "program": "dft", "known_error": "In our tests its isomer shifts missed 11 measured ones by 0.06 mm/s on average, of a range of 1.9."}, "notes": ["The parameters are for atoms at rest. Velocities are for the γ ray of 89.4 keV. The coupling is eQVzz, for the excited level's tabulated quadrupole moment Q of +231 mb (Stone, IAEA, INDC(NDS)-0833, 2021). A site's number counts its element's sites in the structure's order.", "The isomer shift is against Ru metal, from the density at the nucleus by a straight line that is fitted to the measured shifts of 11 sites. Four of those are complex ions, which we calculated in salts of our own choice. We haven't compared this nucleus's calculated couplings with measured ones.", "Spin–orbit coupling is left out, which can move the gradients at and beside Hf. In our tests it moved some heavy elements' by next to nothing, and Bi's in Bi₂Se₃ by over half."], "caution": "Some of these results are doubtful; see the notes after them.", "values": {"sites": {"Ru1": {"isomer_shift_mm_per_s": -0.09, "quadrupole_coupling_mm_per_s": 0.05, "Vzz_1e21_V_per_m2": 0.66, "asymmetry": 0.06, "Vzz_axis": "along a"}, "Ru2": {"isomer_shift_mm_per_s": -0.09, "quadrupole_coupling_mm_per_s": 0.03}}, "mean_isomer_shift_mm_per_s": -0.09}, "structure": {"cell": {"a": 4.575, "b": 13.727, "c": 6.468}, "sites": [["Hf", "2a", 0, 0, 0], ["Hf", "4i", 0, 0.3333, 0], ["Hf", "4j", 0, 0.3328, 0.5], ["Zr", "2d", 0, 0, 0.5], ["Ru", "4l", 0, 0.5, 0.2489], ["Ru", "8n", 0, 0.1671, 0.2494]], "relaxed_in": "r²SCAN", "starting_structure": "a calculated one from the Alexandria database"}, "ground_state": {"method": "r²SCAN", "program": "dft", "energy_above_hull_meV_per_atom": 0, "magnetic_order": "none"}, "notes_on_the_results": {"notes": ["At Ru1, a coarser mesh of k-points changes the quadrupole coupling by 0.01 mm/s.", "At Ru2, a coarser mesh of k-points changes the quadrupole coupling by 0.01 mm/s.", "So its gradient, in 10²¹ V/m², isn't given as a value: Vzz = +0.39 at 12° to its shortest bond (to Hf) and η = 0.07.", "By Löwdin's projections, Ru1's d orbitals hold 7.42 electrons, and dxy + dx²−y² − (dxz + dyz)/2 − dz² is 0.00, with z along the axis of Vzz; Ru2's d orbitals hold 7.42 electrons, and dxy + dx²−y² − (dxz + dyz)/2 − dz² is 0.00, with z along the axis of Vzz. These counts move charge from anions to cations, so they compare only between sites with like neighbours, and to about 0.03 electron. A positive imbalance makes Vzz more positive, but uneven p orbitals, which aren't counted, often outweigh it."]}, "run_times": {"this_property": ["r²SCAN single point with electric field gradients (12 atoms, 900 k-points): 22 s on 16 vCPUs (AMD EPYC).", "r²SCAN single point with electric field gradients (12 atoms, 432 k-points): 59 s on 4 vCPUs (Intel Xeon).", "r²SCAN single point (12 atoms, 432 k-points): 92 s on 4 vCPUs (Intel Xeon).", "Together these used 16 vCPU-minutes."]}}